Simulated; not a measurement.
{"material": "CuZn(110) on TaB(101) (CrB structure)", "family": "metal films on borides", "design": {"metal": "CuZn(110)", "substrate": "TaB(101)"}, "interface": "CuZn(110) on TaB(101) (CrB structure)", "metal_structure": "caesium chloride", "model": "A clean film on a clean face, at 0 K. It is strained to a common cell with at least six of its atoms to a layer, and never to a smaller one or a multiple of that, even where the two lattices match, so it usually meets the face at many different sites. The work of adhesion is the work to part them, or twice the metal's surface energy if that is less. The contact angle follows from it by the Young–Dupré equation.", "method": "r²SCAN+rVV10 with PAW at 450 eV, in the DFT code. The learned potential PET-MAD searched for the face's reconstruction and the film's placing, and DFT relaxed the lowest that it found, with the ceramic's lower half held and the film's outer layers rigid. There is no dipole correction. Each material's crystal and surface energy, and an insulator's band edges, were calculated once beforehand, and aren't among this design's timed runs.", "check_against_measurements": {"summary": "The work of adhesion was compared with published wetting, mostly read at second hand (Samsonov 1973, Passerone 2006 and 2007, and others). Nearly all is of liquid drops, whose works were divided by 0.78, the median ratio of the liquids' measured tensions to the calculated surface energies. On 18 pairs, changes were 1.21 J/m² off, against 1.36 for predicting none. All 18 were calculated to wet fully, though 13 were measured at over 90°, perhaps on oxidised faces. Each value is then twice the metal's surface energy, whatever the substrate. With one disputed pair, Cu on TiB₂, the method is no better than predicting no change. The height is unchecked. Those pairs are all on TiB₂, ZrB₂ and HfB₂, so the other borides are unchecked, as are films of Sb, Bi and compounds.", "properties": {"work of adhesion": {"bar": "missed, with an error in a change of 1.21 J/m² where at most 0.45 was allowed, and 55% of signs right where 80% were needed", "least_change_taken_as_resolved": "1.3 J/m²"}}}, "known_limit": "The work to part is the strained film's, while the metal's surface energy is the unstrained one. The contact angle, the cap on the work of adhesion and any interface energy therefore mix the two, and may be biased where the strain changes the film's area by over 5%, as it does in this cell. The size of that bias wasn't calculated.", "warnings": ["The film is perfectly ordered, and none of its elements is let gather at a face. Its contact angle is only formal."], "caution": "Some of these results are doubtful; see the notes after them.", "work_of_adhesion_J_per_m2": 3.23, "work_to_part_J_per_m2": 3.45, "work_to_part_before_sides_relax_J_per_m2": 4.34, "work_to_part_by_PET_MAD_J_per_m2": 3.14, "given_back_as_sides_relax_J_per_m2": {"film": 0.74, "ceramic": 0.15}, "contact_angle_degrees": 0, "metal_surface_energy_J_per_m2": 1.61, "ceramic_surface_energy_mean_of_both_faces_J_per_m2": 3.74, "first_layer_above_highest_ceramic_atom_angstrom": 1.45, "first_layer_to_nearest_ceramic_atom": {"Cu–Ta": {"least_angstrom": 2.64, "mean_angstrom": 2.72, "film_atoms": 6, "film_atoms_near_the_least": 6, "near_means_within_angstrom": 0.35}, "Cu–B": {"least_angstrom": 2.11, "mean_angstrom": 2.24, "film_atoms": 6, "film_atoms_near_the_least": 5, "near_means_within_angstrom": 0.35}, "Zn–Ta": {"least_angstrom": 2.61, "mean_angstrom": 2.73, "film_atoms": 6, "film_atoms_near_the_least": 6, "near_means_within_angstrom": 0.35}, "Zn–B": {"least_angstrom": 2.11, "mean_angstrom": 2.3, "film_atoms": 6, "film_atoms_near_the_least": 5, "near_means_within_angstrom": 0.35}}, "in_the_top_angstrom_of_a_cell_of_the_bare_face": "4 B and 2 Ta", "area_angstrom2": 78.7, "film_principal_strains": [0.0543, 0.0419], "angle_as_laid_between_film_shortest_in_plane_bond_and_face_shortest_repeat_degrees": 55.1, "k_mesh": [3, 3, 1], "crystals": ["TaB is indexed in Cmcm, with a = 3.272 Å, b = 8.666 Å, c = 3.150 Å, as DFT relaxed it. It started from the Crystallography Open Database's entry 2310099, which PET-MAD relaxed first.", "CuZn is indexed in Pm-3m, with a = 2.906 Å, as DFT relaxed it. It started from the Crystallography Open Database's entry 9008814, which PET-MAD relaxed first."], "structure_relaxed_by_PET_MAD": {"cell_angstrom": [[0.0, 8.666, 0.0], [-9.084, 0.0, 0.0], [0.0, 0.0, 26.666]], "elements": ["Ta", "Ta", "Ta", "Ta", "B", "B", "B", "B", "Ta", "Ta", "Ta", "Ta", "B", "B", "B", "B", "Ta", "Ta", "B", "B", "Ta", "Ta", "B", "B", "Ta", "Ta", "Ta", "Ta", "B", "B", "B", "B", "Ta", "Ta", "Ta", "Ta", "B", "B", "B", "B", "Ta", "Ta", "Ta", "Ta", "B", "B", "B", "B", "Ta", "Ta", "Ta", "Ta", "B", "B", "B", "B", "Ta", "Ta", "Ta", "Ta", "B", "B", "B", "B", "Zn", "Zn", "Zn", "Zn", "Zn", "Zn", "Cu", "Cu", "Cu", "Cu", "Cu", "Cu", "Zn", "Zn", "Zn", "Zn", "Zn", "Zn", "Cu", "Cu", "Cu", "Cu", "Cu", "Cu", "Zn", "Zn", "Zn", "Zn", "Zn", "Zn", "Cu", "Cu", "Cu", "Cu", "Cu", "Cu", "Zn", "Zn", "Zn", "Zn", "Zn", "Zn", "Cu", "Cu", "Cu", "Cu", "Cu", "Cu"], "positions_angstrom": [[-3.892, 5.607, 5.518], [-8.434, 5.607, 5.518], [-1.621, 7.39, 5.521], [-6.163, 7.39, 5.521], [-3.872, 8.063, 5.5], [-8.414, 8.063, 5.5], [-1.601, 4.934, 5.5], [-6.143, 4.934, 5.5], [-2.706, 1.223, 6.586], [-7.248, 1.223, 6.586], [-0.435, 3.11, 6.587], [-4.977, 3.11, 6.587], [-2.694, 3.743, 6.371], [-7.236, 3.743, 6.371], [-0.422, 0.589, 6.371], [-4.965, 0.589, 6.371], [-3.816, 7.393, 7.738], [-8.359, 7.393, 7.738], [-3.822, 4.866, 7.72], [-8.364, 4.866, 7.72], [-1.546, 5.606, 7.738], [-6.088, 5.606, 7.738], [-1.551, 8.133, 7.721], [-6.093, 8.133, 7.721], [-0.374, 1.262, 8.835], [-4.916, 1.262, 8.835], [-2.645, 3.072, 8.835], [-7.187, 3.072, 8.835], [-0.374, 3.812, 8.835], [-4.916, 3.812, 8.835], [-2.645, 0.522, 8.835], [-7.187, 0.522, 8.835], [-3.759, 5.593, 10.005], [-8.294, 5.589, 10.018], [-1.481, 7.403, 10.0], [-6.028, 7.404, 10.01], [-3.755, 8.133, 10.001], [-8.292, 8.135, 10.012], [-1.482, 4.866, 10.01], [-6.029, 4.86, 10.02], [-2.575, 1.268, 11.077], [-7.114, 1.267, 11.117], [-0.302, 3.068, 11.096], [-4.847, 3.064, 11.111], [-2.569, 3.811, 11.106], [-7.109, 3.794, 11.145], [-0.293, 0.526, 11.106], [-4.843, 0.526, 11.104], [-1.42, 5.586, 12.298], [-5.962, 5.563, 12.311], [-3.697, 7.425, 12.267], [-8.232, 7.435, 12.307], [-1.408, 8.158, 12.247], [-5.96, 8.158, 12.284], [-3.679, 4.835, 12.26], [-8.228, 4.836, 12.307], [-0.25, 1.283, 13.328], [-4.742, 1.25, 13.332], [-2.489, 3.07, 13.338], [-7.049, 3.068, 13.451], [-0.208, 3.727, 13.31], [-4.753, 3.718, 13.352], [-2.481, 0.574, 13.257], [-7.029, 0.62, 13.363], [-2.263, 9.826, 15.311], [-1.426, 13.88, 15.098], [-6.322, 9.864, 15.482], [-3.703, 14.265, 14.366], [-8.298, 8.162, 15.151], [-8.02, 14.292, 14.431], [-0.414, 11.707, 15.296], [-1.438, 7.527, 14.305], [-4.322, 11.606, 15.31], [-3.796, 7.931, 15.12], [-5.829, 13.574, 15.218], [-6.004, 7.412, 14.311], [-2.549, 11.354, 17.136], [-2.521, 6.892, 17.02], [-5.712, 11.662, 17.21], [-5.365, 6.868, 16.876], [-8.434, 10.681, 17.14], [-8.631, 6.538, 17.102], [-0.901, 8.725, 17.058], [-1.02, 13.204, 17.309], [-4.241, 9.441, 17.026], [-3.923, 13.505, 17.006], [-7.11, 8.516, 17.277], [-7.734, 12.964, 16.581], [-2.54, 9.018, 19.111], [-2.54, 13.352, 19.111], [-5.568, 9.018, 19.111], [-5.568, 13.352, 19.111], [-8.596, 9.018, 19.111], [-8.596, 13.352, 19.111], [-1.026, 11.185, 19.111], [-1.026, 6.852, 19.111], [-4.054, 11.185, 19.111], [-4.054, 6.852, 19.111], [-7.082, 11.185, 19.111], [-7.082, 6.852, 19.111], [-2.54, 11.185, 21.166], [-2.54, 6.852, 21.166], [-5.568, 11.185, 21.166], [-5.568, 6.852, 21.166], [-8.596, 11.185, 21.166], [-8.596, 6.852, 21.166], [-1.026, 9.018, 21.166], [-1.026, 13.352, 21.166], [-4.054, 9.018, 21.166], [-4.054, 13.352, 21.166], [-7.082, 9.018, 21.166], [-7.082, 13.352, 21.166]]}, "structure_relaxed_by_DFT": {"cell_angstrom": [[0.0, 8.666, 0.0], [-9.084, 0.0, 0.0], [0.0, 0.0, 26.666]], "elements": ["Ta", "Ta", "Ta", "Ta", "B", "B", "B", "B", "Ta", "Ta", "Ta", "Ta", "B", "B", "B", "B", "Ta", "Ta", "B", "B", "Ta", "Ta", "B", "B", "Ta", "Ta", "Ta", "Ta", "B", "B", "B", "B", "Ta", "Ta", "Ta", "Ta", "B", "B", "B", "B", "Ta", "Ta", "Ta", "Ta", "B", "B", "B", "B", "Ta", "Ta", "Ta", "Ta", "B", "B", "B", "B", "Ta", "Ta", "Ta", "Ta", "B", "B", "B", "B", "Zn", "Zn", "Zn", "Zn", "Zn", "Zn", "Cu", "Cu", "Cu", "Cu", "Cu", "Cu", "Zn", "Zn", "Zn", "Zn", "Zn", "Zn", "Cu", "Cu", "Cu", "Cu", "Cu", "Cu", "Zn", "Zn", "Zn", "Zn", "Zn", "Zn", "Cu", "Cu", "Cu", "Cu", "Cu", "Cu", "Zn", "Zn", "Zn", "Zn", "Zn", "Zn", "Cu", "Cu", "Cu", "Cu", "Cu", "Cu"], "positions_angstrom": [[-3.892, 5.607, 5.518], [-8.434, 5.607, 5.518], [-1.621, 7.39, 5.521], [-6.163, 7.39, 5.521], [-3.872, 8.063, 5.5], [-8.414, 8.063, 5.5], [-1.601, 4.934, 5.5], [-6.143, 4.934, 5.5], [-2.706, 1.223, 6.586], [-7.248, 1.223, 6.586], [-0.435, 3.11, 6.587], [-4.977, 3.11, 6.587], [-2.694, 3.743, 6.371], [-7.236, 3.743, 6.371], [-0.422, 0.589, 6.371], [-4.965, 0.589, 6.371], [-3.816, 7.393, 7.738], [-8.359, 7.393, 7.738], [-3.822, 4.866, 7.72], [-8.364, 4.866, 7.72], [-1.546, 5.606, 7.738], [-6.088, 5.606, 7.738], [-1.551, 8.133, 7.721], [-6.093, 8.133, 7.721], [-0.374, 1.262, 8.835], [-4.916, 1.262, 8.835], [-2.645, 3.072, 8.835], [-7.187, 3.072, 8.835], [-0.374, 3.812, 8.835], [-4.916, 3.812, 8.835], [-2.645, 0.522, 8.835], [-7.187, 0.522, 8.835], [-3.752, 5.596, 10.0], [-8.286, 5.589, 10.021], [-1.477, 7.401, 9.997], [-6.025, 7.401, 10.005], [-3.753, 8.142, 9.997], [-8.291, 8.142, 10.013], [-1.479, 4.86, 10.009], [-6.026, 4.855, 10.02], [-2.564, 1.283, 11.065], [-7.105, 1.28, 11.113], [-0.29, 3.062, 11.096], [-4.84, 3.062, 11.108], [-2.559, 3.807, 11.093], [-7.1, 3.796, 11.148], [-0.286, 0.53, 11.092], [-4.837, 0.524, 11.086], [-1.415, 5.583, 12.272], [-5.949, 5.558, 12.293], [-3.69, 7.433, 12.239], [-8.23, 7.442, 12.287], [-1.402, 8.165, 12.243], [-5.95, 8.168, 12.265], [-3.674, 4.84, 12.273], [-8.212, 4.829, 12.322], [-0.232, 1.291, 13.31], [-4.725, 1.263, 13.291], [-2.466, 3.077, 13.311], [-7.027, 3.054, 13.463], [-0.195, 3.738, 13.332], [-4.732, 3.751, 13.368], [-2.476, 0.568, 13.243], [-7.007, 0.616, 13.378], [-2.285, 9.805, 15.265], [-1.29, 13.924, 15.027], [-6.123, 9.711, 15.489], [-3.625, 14.294, 14.347], [-8.24, 8.21, 15.084], [-7.918, 14.35, 14.383], [-0.503, 11.664, 15.301], [-1.432, 7.551, 14.277], [-4.241, 11.579, 15.29], [-3.817, 7.956, 15.056], [-5.741, 13.53, 15.154], [-5.985, 7.399, 14.231], [-2.468, 11.346, 17.08], [-2.495, 6.935, 16.945], [-5.729, 11.675, 17.105], [-5.337, 6.833, 16.824], [-8.299, 10.626, 16.988], [-8.628, 6.533, 16.975], [-0.843, 8.75, 16.926], [-1.016, 13.254, 17.246], [-4.127, 9.427, 17.015], [-3.866, 13.495, 16.943], [-7.095, 8.456, 17.233], [-7.762, 12.935, 16.428], [-2.509, 8.997, 19.014], [-2.509, 13.33, 19.014], [-5.537, 8.997, 19.014], [-5.537, 13.33, 19.014], [-8.565, 8.997, 19.014], [-8.565, 13.33, 19.014], [-0.995, 11.164, 19.014], [-0.995, 6.831, 19.014], [-4.023, 11.164, 19.014], [-4.023, 6.831, 19.014], [-7.051, 11.164, 19.014], [-7.051, 6.831, 19.014], [-2.509, 11.164, 21.069], [-2.509, 6.831, 21.069], [-5.537, 11.164, 21.069], [-5.537, 6.831, 21.069], [-8.565, 11.164, 21.069], [-8.565, 6.831, 21.069], [-0.995, 8.997, 21.069], [-0.995, 13.33, 21.069], [-4.023, 8.997, 21.069], [-4.023, 13.33, 21.069], [-7.051, 8.997, 21.069], [-7.051, 13.33, 21.069]]}, "work_of_adhesion_is_capped": "The calculated work to part is larger than the metal's own work of cohesion, so the work of adhesion is the latter. The work to part is the interface's, and a margin of under about 0.1 J/m² doesn't settle which would break first.", "notes_on_the_results": {"warnings": ["The first layer's atoms have moved sideways against one another by 1.0 Å in rms, so that layer has turned or rearranged under the rest of the film, and the results are for that structure. In PET-MAD this placing takes 3.14 J/m² to part, against a median of 3.08 for all 16."]}, "run_times": ["search of a film's placings with PET-MAD (112 atoms): 138 s on 16 vCPUs (AMD EPYC).", "r²SCAN+rVV10 relaxation of a slab, 6 runs (48 to 112 atoms): 72 to 801 s each on 16 vCPUs (Intel Xeon)."]}